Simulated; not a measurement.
{"formula": "La4MgAl2", "space_group": "R-3m", "property": "orbital make-up of the electronic states", "method": {"name": "r²SCAN, with Löwdin's projections of the states", "program": "our DFT code", "known_error": "In our tests on 61 crystals, our DFT code and VASP agreed within 0.05 eV on a centre and 1 point on a share nine times in ten, but another choice of orbitals often changes a share by 10 to 60% of itself, and typically moves a centre by 0.1 eV, or by 0.3 for an early metal's d and 0.7 for a metal's p."}, "notes": ["Our DFT code projects the states on free atoms' orbitals, made orthogonal by Löwdin's method, and our own script averages over energy, so counts and shares are approximate.", "A shell's centre is the mean energy of the middle 80% of its filled states, over all its element's atoms, and its marks are the means around their 10% and 90% points. Its count includes its share of the bonds, so a formally empty shell has one too.", "Energies are from the Fermi level, and states are counted down to −12 eV, or −17 for La 5d and Al 3p. A shell may have gaps between its marks, so its centre is a mean and needn't be a level. Weight in a distant band can pull a mark far out, and the centre too.", "Densities of states are of both spins, and are converged to about 5%, except beside narrow peaks and in dips. Those at the Fermi level are averaged over about 0.1 eV, so beside a steep edge they take in its tail.", "The rest of the states lies in shells that aren't named, such as most elements' outer s, or in no orbital, as between the atoms. Most metals' empty p shells aren't projected on, so their neighbours' counts and shares take in part of that weight.", "The d shell of La is wide enough to take in part of the neighbours' states, so its weight in the filled states and at the Fermi level can be too high.", "The f shell of La is empty in the free atom, so its count is mixed in from other states, and its weight in the filled states and at the Fermi level depends much on the projection."], "structure": {"cell": {"a": 5.379, "c": 25.98}, "sites": [["La", "6c", 0, 0, 0.1332], ["La", "6c", 0, 0, 0.3853], ["Mg", "3a", 0, 0, 0], ["Al", "6c", 0, 0, 0.257]], "relaxed_in": "r²SCAN", "starting_structure": "a calculated one from the Alexandria database"}, "values": {"filled_shells": {"La 5d": {"electrons_per_atom": 2.3, "centre_eV": -1.27, "lower_mark_eV": -3.9, "upper_mark_eV": -0.2}, "La 4f": {"electrons_per_atom": 0.1, "centre_eV": -0.84, "lower_mark_eV": -2.5, "upper_mark_eV": -0.2}, "Al 3p": {"electrons_per_atom": 2.2, "centre_eV": -1.24, "lower_mark_eV": -2.5, "upper_mark_eV": -0.4}}, "states_at_the_fermi_level_per_eV_per_atom": 0.97, "mean_states_per_eV_per_atom_in_ranges_from_the_fermi_level": {"−1.5 to 0 eV": 1.03, "−0.3 to 0 eV": 0.91, "0 to 0.3 eV": 0.91, "0 to 1.5 eV": 1.09}, "shares_at_the_fermi_level_percent": {"La 5d": 75, "Al 3p": 12, "La 4f": 5, "the rest": 8}, "states_at_the_fermi_level_per_eV_per_atom_of_its_element": {"La 5d": 1.28, "La 4f": 0.084, "Al 3p": 0.4}}, "ground_state": {"method": "r²SCAN", "program": "our DFT code", "energy_above_hull_meV_per_atom": 72, "magnetic_order": "none"}, "notes_on_the_results": {"notes": ["Within 1.5 eV of the Fermi level the density of states, per eV and atom and averaged over about 0.1 eV, is highest (2.07) at +1.10 eV. Within 1.5 eV of the Fermi level it is lowest (0.65) at +0.55 eV."]}, "run_times": {"this_property": ["Our DFT code, r²SCAN single point with density of states (7 atoms, 8×8×8 k-mesh, 14×14×14 k-mesh for the density of states): 26 s on 16 vCPUs (AMD EPYC)."]}}